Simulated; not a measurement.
{"formula": "C12H32CuF2N4O4", "space_group": "P-1", "property": "refractive index and optical absorption", "method": {"name": "r²SCAN+rVV10 by independent particles, moved to HSE06's gap, without excitons, local fields, phonons or spin–orbit coupling", "program": "dft", "known_error": "We have no test on magnets, and in our tests on 54 other crystals with direct gaps over 1.2 eV, it missed the refractive index measured below the gap by 3% on average."}, "notes": ["In a magnet one shift for all transitions is crude, and those within an ion's own shell, which colour many such crystals, are missing.", "The onsets share the error of HSE06's gap. In our tests on nine magnetic oxides of copper, HSE06's gap was always wider than the measured one, by 1.4 eV on average.", "Coordinates of k are in the reciprocal axes of the conventional cell.", "The remaining notes are on the crystal's structure and ground state.", "Without a U, the gap in r²SCAN+rVV10 of a compound with moments on an open d shell can be several times too narrow.", "r²SCAN+rVV10 can choose the wrong magnetic order, or give one to a crystal that really has none."], "caution": "The crystal's structure or ground state is in some doubt; see the notes after the results.", "values": {"refractive_index_at_long_wavelengths": 1.57, "electronic_permittivity": 2.47, "refractive_index_at_589_nm": 1.59, "refractive_index_at_589_nm_by_polarisation": {"at 56° from b": 1.57, "at 34° from a": 1.58, "nearly perpendicular to the ab plane": 1.61}, "birefringence_at_long_wavelengths": 0.034, "birefringence_at_589_nm": 0.04, "abbe_number": 62, "onset_of_direct_absorption_at_1_per_μm_eV": 5.22, "onset_above_band_gap_eV": 1.64, "onset_of_direct_absorption_at_10_per_μm_eV": 5.27, "direct_absorption_at_589_nm_per_μm": 0, "efficiency_of_an_ideal_solar_cell_0.5_μm_thick_by_direct_absorption_percent": 0.0}, "structure": {"cell": {"a": 7.008, "b": 7.029, "c": 9.853, "alpha": 108.34, "beta": 93.48, "gamma": 112.21}, "sites": [["N", "2i", 0.0913, 0.8935, 0.1487], ["N", "2i", 0.1383, 0.8462, 0.8586], ["H", "2i", 0.0352, 0.2501, 0.8597], ["H", "2i", 0.0572, 0.2044, 0.482], ["H", "2i", 0.1385, 0.663, 0.6452], ["H", "2i", 0.1463, 0.0264, 0.6541], ["H", "2i", 0.1712, 0.7334, 0.8894], ["H", "2i", 0.1419, 0.5698, 0.2592], ["H", "2i", 0.202, 0.9506, 0.367], ["H", "2i", 0.2105, 0.848, 0.12], ["H", "2i", 0.232, 0.5705, 0.4307], ["H", "2i", 0.2819, 0.9721, 0.8684], ["H", "2i", 0.2969, 0.3196, 0.1367], ["H", "2i", 0.3673, 0.4453, 0.7645], ["H", "2i", 0.3874, 0.6698, 0.0186], ["H", "2i", 0.4369, 0.3291, 0.4392], ["H", "2i", 0.4864, 0.1834, 0.273], ["H", "2i", 0.486, 0.7299, 0.1826], ["Cu", "1a", 0, 0, 0], ["C", "2i", 0.0021, 0.1168, 0.3638], ["C", "2i", 0.0338, 0.7278, 0.7024], ["C", "2i", 0.1682, 0.0425, 0.3042], ["C", "2i", 0.172, 0.4681, 0.3145], ["C", "2i", 0.3419, 0.3997, 0.2573], ["C", "2i", 0.3727, 0.2405, 0.3222], ["O", "2i", 0.4685, 0.4053, 0.7063], ["O", "2i", 0.4633, 0.7956, 0.1119], ["F", "2i", 0.2282, 0.4964, 0.8687]], "relaxed_in": "r²SCAN+rVV10", "starting_structure": "a measured one from the Crystallography Open Database"}, "ground_state": {"method": "r²SCAN+rVV10", "program": "dft", "energy_above_hull_meV_per_atom": 94, "magnetic_order": "ferromagnetic", "kind_of_order_is_decided_in_this_method": false}, "notes_on_the_results": {"notes": ["Every transition is moved up by 1.92 eV, which makes the least direct gap 4.84 eV, as in HSE06. The band gap in HSE06 is 3.58 eV, and without a phonon or the flip of a spin nothing is absorbed between the two.", "The transition across r²SCAN+rVV10's least direct gap, at the zone-boundary point k = (0.5, −0.5, 0.5), is forbidden or nearly so: its Kane energy 2|p|²/m is under 0.01 eV. No transition at that point up to 3.0 eV higher has a mean Kane energy of 1 eV.", "Direct absorption that is under 1 per μm, but can still matter in a thick piece, begins at the least direct gap of 4.84 eV.", "Some polarisation reaches 1 per μm at 5.21 eV, and at 7.93 eV all of them do, a spread of 2.73 eV. The first polarisation lies at 23° from c and the last at 15° from a, 86° apart. In between, the strongest absorption falls back to 0.01 per μm, at 5.48 eV.", "Up to 12 eV, the mean ε₂, smoothed by 0.1 eV, has peaks of 0.34 at 5.3 eV, 0.69 at 5.7 eV and 0.64 at 6.2 eV.", "The remaining notes are on the crystal's structure and ground state.", "The magnetic order is undecided, since the lowest states are too close to rank with confidence. The spins lie 7.0 Å or more apart and hardly couple, so they would be paramagnetic at all but the lowest temperatures."]}, "run_times": {"this_property": ["HSE06 single point with band energies (55 atoms, 18 k-points, bands at 7 k-points, spin-polarised): 38 s on 16 vCPUs (AMD EPYC).", "r²SCAN+rVV10 single point with independent-particle optics (55 atoms, 112 k-points, 194 bands, k·p interpolation between the k-points, spin-polarised): 1.8 min on 16 vCPUs (Intel Xeon).", "r²SCAN+rVV10 single point with independent-particle optics (55 atoms, 112 k-points, 1 k-point for the optics, 72 empty bands, spin-polarised): 4.8 min on 16 vCPUs (Intel Xeon).", "Together these used 1.9 vCPU-hours."]}}